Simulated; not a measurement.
{"formula": "NaTl3Np3S8", "space_group": "R-3m", "property": "electric field gradients and quadrupole couplings", "method": {"name": "r²SCAN+rVV10", "program": "dft", "known_error": "In our tests on 74 crystals, none a known magnet or with a U, 83 quadrupole couplings lay typically 10% from the measured ones, but small ones can be far off, and in four salts with nearly degenerate d orbitals Fe's Mössbauer splittings were mostly 1.6 to 3 times too large."}, "notes": ["The gradients are for atoms at rest. Vzz is the tensor's principal value of largest size. A coupling is the size of eQVzz/h, for the isotope's tabulated quadrupole moment Q (Stone, IAEA, INDC(NDS)-0833, 2021). A site's number counts its element's sites in the structure's order.", "Spin–orbit coupling is left out, which can move the gradients at and beside Tl and Np. In our tests it moved some heavy elements' by next to nothing, and Bi's in Bi₂Se₃ by over half.", "We haven't compared a gradient at Tl with measurement, so the known error doesn't cover it.", "The gradients are those of the magnetic state, whose order, uneven filling of the orbitals or slight distortion can give a site a gradient or an asymmetry that the structure's symmetry forbids. Where it makes a site's atoms differ, the largest is given. An NQR line leaves out the hyperfine field of that order, which would split it.", "The remaining notes are on the crystal's structure and ground state.", "A partly filled 5f shell has several states in r²SCAN, and a calculation can end in one that is up to 0.1 eV per atom above the lowest, with another gap and another ranking of the magnetic orders.", "The ground state's moments on neptunium are the spins alone, without the orbital moments that spin–orbit coupling brings. The real moments on neptunium, and their order, may be quite different, or they may vanish.", "r²SCAN puts the filled 5f levels of neptunium too high and the empty ones too low, so the real gap may be much wider than r²SCAN's.", "With spin–orbit coupling a gap in r²SCAN+rVV10 is usually too narrow, so it needn't be nearer the real one than the gap without.", "r²SCAN+rVV10 can choose the wrong magnetic order, or give one to a crystal that really has none."], "structure": {"cell": {"a": 8.044, "c": 21.896}, "sites": [["Na", "3a", 0, 0, 0], ["Tl", "9d", 0.5, 0, 0.5], ["Np", "9e", 0.5, 0, 0], ["S", "6c", 0, 0, 0.2651], ["S", "18h", 0.1566, 0.8434, 0.6008]], "relaxed_in": "r²SCAN+rVV10", "starting_structure": "a calculated one from the Alexandria database"}, "values": {"sites": {"Na": {"Vzz_1e21_V_per_m2": 0.39, "asymmetry": 0.03, "Vzz_axis": "along c", "isotope": "23Na", "quadrupole_coupling_size_MHz": 0.973, "highest_NQR_line_MHz": 0.487}, "Tl": {"Vzz_1e21_V_per_m2": -5.73, "asymmetry": 0.3}, "Np": {"Vzz_1e21_V_per_m2": null}, "S1": {"Vzz_1e21_V_per_m2": 0.86, "asymmetry": 0.14, "isotope": "33S", "quadrupole_coupling_size_MHz": 1.44, "highest_NQR_line_MHz": 0.72}, "S2": {"Vzz_1e21_V_per_m2": -3.04, "asymmetry": 0.55, "isotope": "33S", "quadrupole_coupling_size_MHz": 5.1, "highest_NQR_line_MHz": 2.68}}}, "ground_state": {"method": "r²SCAN+rVV10", "program": "dft", "energy_above_hull_meV_per_atom": 72, "magnetic_order": "ferrimagnetic"}, "notes_on_the_results": {"notes": ["In 10²¹ V/m², Vzz comes out as +17.6 (asymmetry 0.32) at Np. That isn't given as a value, since the f shell may be partly filled, and this calculation can't be relied on for which of its orbitals are filled."]}, "run_times": {"this_property": ["r²SCAN+rVV10 single point with electric field gradients, 2 runs (15 atoms, 100 k-points, spin-polarised): 5.9 to 6.3 min each on 16 vCPUs (Intel Xeon)."]}}